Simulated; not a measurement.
{"formula": "Rb2Sn2O3", "space_group": "R-3m", "property": "infrared spectrum", "method": {"name": "r²SCAN, from the harmonic vibrations at Γ and the Born charges", "program": "dft", "known_error": "In our tests of r²SCAN on 200 measured infrared and Raman lines of 41 crystals, half of the frequencies were within 1.6% and nine in ten within 7%, soft ones worst, but no intensity was compared with a measurement."}, "notes": ["Only a few kinds of bond are examined in naming a mode's motion, so it may also stretch others.", "The lines are at their harmonic, transverse frequencies. Stability away from Γ wasn't calculated. Intensities are areas, averaged over directions and for a mole of the formula as it's written. A relative one has the largest as 100, and is null where symmetry forbids the line. Brackets give the direction of the field that is absorbed. Only the main shares of the kinetic energy are given.", "The values leave out spin–orbit coupling.", "The remaining notes are on the crystal's structure and ground state.", "The gap in r²SCAN is typically 20 to 30% too narrow, by our tests."], "values": {"infrared_active_lines": 9, "strongest_line_cm-1": 541, "its_intensity_km_per_mol": 4006, "total_intensity_km_per_mol": 5229, "highest_polar_longitudinal_frequency_cm-1": 730, "lines": [{"frequency_cm-1": 59, "symmetry": "Eu (⊥ c)", "relative_intensity": 0, "raman_active": false, "kinetic_energy": "O 66%, Sn 18%, Rb 17%"}, {"frequency_cm-1": 71, "symmetry": "A2u (∥ c)", "relative_intensity": 0, "raman_active": false, "kinetic_energy": "Rb 86%"}, {"frequency_cm-1": 82, "symmetry": "Eu (⊥ c)", "relative_intensity": 0, "raman_active": false, "kinetic_energy": "Rb 75%, O 23%"}, {"frequency_cm-1": 94, "symmetry": "A1u", "relative_intensity": null, "raman_active": false, "kinetic_energy": "O 100%"}, {"frequency_cm-1": 105, "symmetry": "Eu (⊥ c)", "relative_intensity": 3, "raman_active": false, "kinetic_energy": "Rb 70%, Sn 18%"}, {"frequency_cm-1": 108, "symmetry": "A2u (∥ c)", "relative_intensity": 1, "raman_active": false, "kinetic_energy": "Rb 76%, Sn 18%"}, {"frequency_cm-1": 197, "symmetry": "Eg", "relative_intensity": null, "raman_active": true, "kinetic_energy": "Sn 100%"}, {"frequency_cm-1": 214, "symmetry": "A1g", "relative_intensity": null, "raman_active": true, "kinetic_energy": "Sn 100%"}, {"frequency_cm-1": 245, "symmetry": "Eu (⊥ c)", "relative_intensity": 4, "raman_active": false, "kinetic_energy": "O 96%"}, {"frequency_cm-1": 261, "symmetry": "A2u (∥ c)", "relative_intensity": 6, "raman_active": false, "kinetic_energy": "O 86%"}, {"frequency_cm-1": 541, "symmetry": "Eu (⊥ c)", "relative_intensity": 100, "raman_active": false, "kinetic_energy": "O 93%", "motion": "stretches Sn–O"}, {"frequency_cm-1": 697, "symmetry": "A2u (∥ c)", "relative_intensity": 15, "raman_active": false, "kinetic_energy": "O 96%", "motion": "stretches Sn–O"}]}, "structure": {"cell": {"a": 6.111, "c": 15.128}, "sites": [["Rb", "3a", 0, 0, 0], ["Rb", "3b", 0, 0, 0.5], ["Sn", "6c", 0, 0, 0.2357], ["O", "9d", 0.5, 0, 0.5]], "relaxed_in": "r²SCAN", "starting_structure": "a measured one from the Crystallography Open Database"}, "ground_state": {"method": "r²SCAN", "program": "dft", "energy_above_hull_meV_per_atom": 0, "magnetic_order": "none"}, "notes_on_the_results": {"notes": ["By symmetry, the optical modes are A1g + Eg, seen in Raman spectra alone; 4A2u + 5Eu, seen in infrared spectra alone; and A1u, seen in neither.", "The Born charges, as means over directions and each element's atoms, are 1.21 for Rb, 2.28 for Sn and −2.32 for O. A line's dipole needn't follow from the mean Born charges, since their principal values run from 0.85 to 1.43 for Rb, from 1.68 to 2.57 for Sn and from −4.87 to −1.01 for O."]}, "run_times": {"this_property": ["r²SCAN DFPT Γ-point phonons, permittivity and Born charges with their ground state (7 atoms, 5×5×5 k-mesh, 7×7×7 k-mesh for the density and further k-points of its own for the field's response): 23 s on 16 vCPUs (AMD EPYC)."]}}